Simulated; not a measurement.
{"formula": "Sr2Au3Ga4Sn", "space_group": "P-4m2", "property": "electric field gradients and quadrupole couplings", "method": {"name": "r²SCAN", "program": "dft", "known_error": "These runs use's own PAW data, which differ from the ground state's."}, "notes": ["The gradients are for atoms at rest. Vzz is the tensor's principal value of largest size. A coupling is the size of eQVzz/h, for the isotope's tabulated quadrupole moment Q (Stone, IAEA, INDC(NDS)-0833, 2021). A site's number counts its element's sites in the structure's order.", "Spin–orbit coupling is left out, which can move the gradients at and beside Au and Sn. In our tests it moved some heavy elements' by next to nothing, and Bi's in Bi₂Se₃ by over half."], "caution": "Some of these results are doubtful; see the notes after them.", "values": {"sites": {"Sr": {"Vzz_1e21_V_per_m2": 2.94, "asymmetry": 0.47, "isotope": "87Sr", "quadrupole_coupling_size_MHz": 21.7, "highest_NQR_line_MHz": 3.55}, "Au1": {"Vzz_1e21_V_per_m2": -9.92, "asymmetry": 0.0, "Vzz_axis": "along c", "isotope": "197Au", "quadrupole_coupling_size_MHz": 131, "highest_NQR_line_MHz": 65.6}, "Au2": {"Vzz_1e21_V_per_m2": -3.57, "asymmetry": 0.55, "Vzz_axis": "along c (towards a neighbouring Ga)", "isotope": "197Au", "quadrupole_coupling_size_MHz": 47.2, "highest_NQR_line_MHz": 24.7}, "Ga1": {"Vzz_1e21_V_per_m2": -3.21, "asymmetry": 0.0, "isotope": "69Ga", "quadrupole_coupling_size_MHz": 13.3, "highest_NQR_line_MHz": 6.64}, "Ga2": {"Vzz_1e21_V_per_m2": -2.4, "asymmetry": 0.0, "isotope": "69Ga", "quadrupole_coupling_size_MHz": 9.91, "highest_NQR_line_MHz": 4.95}, "Ga3": {"Vzz_1e21_V_per_m2": -2.26, "asymmetry": 0.25, "isotope": "69Ga", "quadrupole_coupling_size_MHz": 9.35, "highest_NQR_line_MHz": 4.72}, "Sn": {"Vzz_1e21_V_per_m2": -15.5, "asymmetry": 0.0}}}, "structure": {"cell": {"a": 4.46, "c": 11.07}, "sites": [["Sr", "2g", 0, 0.5, 0.258], ["Au", "1a", 0, 0, 0], ["Au", "2g", 0, 0.5, 0.624], ["Ga", "1c", 0.5, 0.5, 0.5], ["Ga", "1d", 0, 0, 0.5], ["Ga", "2g", 0, 0.5, 0.8536], ["Sn", "1b", 0.5, 0.5, 0]], "relaxed_in": "r²SCAN", "starting_structure": "a calculated one from the Alexandria database"}, "ground_state": {"method": "r²SCAN", "program": "dft", "energy_above_hull_meV_per_atom": 9, "magnetic_order": "none"}, "notes_on_the_results": {"notes": ["At Au2, a coarser mesh of k-points changes the gradient by 11%.", "By Löwdin's projections in the DFT code, Au1's d orbitals hold 9.63 electrons, and dxy + dx²−y² − (dxz + dyz)/2 − dz² is +0.01, with z along the axis of Vzz; Au2's d orbitals hold 9.55 electrons, and dxy + dx²−y² − (dxz + dyz)/2 − dz² is −0.01, with z along the axis of Vzz. These counts move charge from anions to cations, so they compare only between sites with like neighbours, and to about 0.03 electron. A positive imbalance makes Vzz more positive, but uneven p orbitals, which aren't counted, often outweigh it.", "The gradient at Au1 and Au2 is less sure than the known error says. Those of linear gold(I) were 11 to 38% too small, and those of square-planar gold(III) up to 1.9 mm/s off, most of all where the measured one is near zero.", "At Sr, Ga1, Ga2, Ga3 and Sn, a coarser mesh of k-points may change the gradient by up to a quarter, or by 0.04 × 10²¹ V/m² where it is small."]}, "run_times": {"this_property": ["r²SCAN single point with electric field gradients (10 atoms, 1,690 k-points): 50 s on 4 vCPUs (Intel Xeon).", "r²SCAN single point with electric field gradients on a coarser k-mesh as a check (10 atoms, 784 k-points): 82 s on 4 vCPUs (Intel Xeon).", "r²SCAN single point (10 atoms, 384 k-points): 44 s on 4 vCPUs (AMD EPYC).", "Together these used 12 vCPU-minutes."]}}